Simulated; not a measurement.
{"formula": "C20H16N2O", "space_group": "P-1", "property": "refractive index and optical absorption", "method": {"name": "r²SCAN+rVV10 by independent particles, moved to HSE06's gap, without excitons, local fields, phonons or spin–orbit coupling", "program": "dft", "known_error": "In our tests on three crystals of molecules or rare-gas atoms the refractive index was 6 to 9% too high, partly because their relaxed cells are denser than the measured ones."}, "notes": ["Local fields, which are strong in a molecule or a molecular ion, would lower the index most along its bonds, and can halve the birefringence, though they hardly changed a carbonate's.", "The onsets rest on HSE06's gap, which is too narrow in such crystals, and leave out excitons, which lower a real edge and so take back much of that error, or reverse it. In our two tests, that gap lay 0.3 and 0.4 eV above the measured edge of absorption.", "Coordinates of k are in the reciprocal axes of the conventional cell.", "The remaining notes are on the crystal's structure and ground state.", "In a crystal of molecules, the gap in r²SCAN+rVV10 was typically 35 to 45% narrower than by G₀W₀ in our tests."], "structure": {"cell": {"a": 7.744, "b": 7.655, "c": 12.756, "alpha": 104.8, "beta": 101.93, "gamma": 91.02}, "sites": [["C", "2i", 0.0195, 0.2452, 0.4044], ["C", "2i", 0.0176, 0.736, 0.4885], ["C", "2i", 0.1102, 0.2167, 0.5938], ["C", "2i", 0.1283, 0.7253, 0.965], ["C", "2i", 0.1824, 0.1821, 0.3838], ["C", "2i", 0.161, 0.8888, 0.9441], ["C", "2i", 0.1835, 0.6718, 0.4704], ["C", "2i", 0.2287, 0.6433, 0.3594], ["C", "2i", 0.213, 0.6923, 0.0658], ["C", "2i", 0.2378, 0.2337, 0.8953], ["C", "2i", 0.247, 0.6585, 0.6598], ["C", "2i", 0.2671, 0.1529, 0.5713], ["C", "2i", 0.2806, 0.0239, 0.0222], ["C", "2i", 0.3037, 0.1366, 0.4657], ["C", "2i", 0.2991, 0.6361, 0.5584], ["C", "2i", 0.3201, 0.1943, 0.0027], ["C", "2i", 0.3321, 0.8214, 0.1434], ["C", "2i", 0.3693, 0.9893, 0.1236], ["C", "2i", 0.4391, 0.3157, 0.0842], ["C", "2i", 0.479, 0.7344, 0.8192], ["H", "2i", 0.0384, 0.6219, 0.9025], ["H", "2i", 0.0835, 0.2299, 0.6754], ["H", "2i", 0.0965, 0.9112, 0.8654], ["H", "2i", 0.1398, 0.5345, 0.2983], ["H", "2i", 0.0934, 0.2236, 0.8816], ["H", "2i", 0.209, 0.1703, 0.3021], ["H", "2i", 0.1866, 0.5634, 0.0821], ["H", "2i", 0.2121, 0.7654, 0.3301], ["H", "2i", 0.273, 0.1336, 0.8263], ["H", "2i", 0.2812, 0.3685, 0.8929], ["H", "2i", 0.3648, 0.6066, 0.3621], ["H", "2i", 0.3615, 0.1125, 0.6348], ["H", "2i", 0.4016, 0.7959, 0.2203], ["H", "2i", 0.4285, 0.0886, 0.4483], ["H", "2i", 0.4287, 0.5904, 0.5514], ["H", "2i", 0.4766, 0.4471, 0.0752], ["O", "2i", 0.3589, 0.6062, 0.7448], ["N", "2i", 0.0966, 0.7128, 0.68], ["N", "2i", 0.4911, 0.1116, 0.2021]], "relaxed_in": "r²SCAN+rVV10", "starting_structure": "a measured one from the Crystallography Open Database"}, "values": {"refractive_index_at_long_wavelengths": 1.87, "electronic_permittivity": 3.51, "refractive_index_at_589_nm": 1.95, "refractive_index_at_589_nm_by_polarisation": {"at 48° from a": 1.82, "at 27° from b": 1.93, "at 48° from c": 2.09}, "birefringence_at_long_wavelengths": 0.233, "birefringence_at_589_nm": 0.267, "abbe_number": 15, "onset_of_direct_absorption_at_1_per_μm_eV": 3.85, "onset_above_band_gap_eV": 0.05, "onset_of_direct_absorption_at_10_per_μm_eV": 4.15, "direct_absorption_at_589_nm_per_μm": 0, "efficiency_of_an_ideal_solar_cell_0.5_μm_thick_by_direct_absorption_percent": 0.2}, "ground_state": {"method": "r²SCAN+rVV10", "program": "dft", "energy_above_hull_meV_per_atom": 170, "magnetic_order": "none"}, "notes_on_the_results": {"notes": ["Every transition is moved up by 0.70 eV, which makes the least direct gap 3.84 eV, as in HSE06. The band gap in HSE06 is 3.80 eV, and without phonons nothing is absorbed between the two.", "The transition across r²SCAN+rVV10's least direct gap, at the zone-boundary point k = (0.5, 0, −0.5), is weak: its Kane energy 2|p|²/m is 0.14 eV, as a mean over polarisations. The first transition at that point whose mean Kane energy is 1 eV or more lies 0.68 eV higher.", "Some polarisation reaches 1 per μm at 3.84 eV, and at 4.13 eV all of them do, a spread of 0.28 eV. The first polarisation lies at 8° from c and the last at 37° from a, 85° apart.", "Up to 11 eV, the mean ε₂, smoothed by 0.1 eV, has peaks of 6.9 at 4.7 eV, 4.6 at 5.6 eV and 3.2 at 7.7 eV.", "The remaining notes are on the crystal's structure and ground state.", "Its volume ends 6% smaller than in the measured structure from which it began. The calculation leaves out thermal and zero-point expansion."]}, "run_times": {"this_property": ["HSE06 single point with band energies (78 atoms, 12 k-points, bands at 6 k-points): 62 s on 32 vCPUs (Intel Xeon).", "r²SCAN+rVV10 single point with independent-particle optics (78 atoms, 24 k-points, 12-point k-mesh for the optics, 291 bands, k·p interpolation between the k-points): 77 s on 16 vCPUs (Intel Xeon).", "r²SCAN+rVV10 single point with independent-particle optics (78 atoms, 24 k-points, 1 k-point for the optics, 107 empty bands): 29 s on 16 vCPUs (AMD EPYC).", "Together these used 61 vCPU-minutes."]}}